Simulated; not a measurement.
{"formula": "Fe7Ga3", "space_group": "C2/m", "property": "relaxed structure and formation energy", "method": {"name": "r²SCAN", "program": "dft", "known_error": "On magnetic metals in our tests, it missed measured formation enthalpies by 0.08 eV per atom and volumes by 2% on average. Its competing phases and elements may have used one too. Put on one zero, their energies agreed within 0.13 meV per atom in nine of ten, but about one magnetic run in fifty ended in another state."}, "notes": ["A learned potential took the relaxation's first steps, and DFT finished it. No distortion of lower symmetry was looked for, except any that an order of spins or orbitals brings, so the crystal may be unstable against one.", "The hull is built from a list of measured and predicted phases of these elements, in the same method. Most of those were relaxed by a learned potential and then loosely by DFT, which in a few left the potential's cell as it was.", "In our tests the cohesive energies of 22 transition metals missed by 0.4 eV per atom on average, and a compound carries its elements' errors in proportion.", "The states at the Fermi level are averaged over about 0.1 eV.", "A label such as Fe1 counts that element's sites, in the structure's order.", "The formation energy is relative to ferromagnetic bcc Fe and α-Ga.", "Our list of phases has no other structure of this formula, so none was compared.", "r²SCAN puts the magnetic metals Cr, Fe and Co too low in energy beside many of their compounds, so one that has been made can seem unstable, most of all where that element is among its competing phases. In our tests, the formation energies of CoSb, Co₂P, Zr₂Co, HfCo₂, FeGe, FeSi and Cr₃Si lay about 0.1 to 0.2 eV per atom above measured ones, but those of Pt's alloys with Cr or Fe (CrPt₃, FePt, FePt₃ and Fe₃Pt) lay about as far below.", "r²SCAN can give a metal moments that are too large, or that the real one lacks, and can choose the wrong order."], "values": {"formation_energy_eV_per_atom": -0.106, "energy_above_hull_meV_per_atom": 18, "cohesive_energy_eV_per_atom": 4.22, "band_gap_eV": 0.0, "states_at_fermi_level_per_eV_per_atom": 0.42, "unenhanced_sommerfeld_coefficient_mJ_per_K2_per_mol_of_atoms": 0.98, "density_g_per_cm3": 8.06, "volume_Å3_per_atom": 12.37, "magnetic_order": "ferromagnetic", "kind_of_order_is_decided_in_this_method": true, "net_moment_μB_per_formula_unit": 17.72, "dimensions_of_bonding": 3, "is_polar": false, "nearest_neighbours_Å": {"Fe–Ga": 2.53, "Fe–Fe": 2.54}, "neighbours": {"Fe1": "8 Fe (4 at 2.54 and 4 at 2.55 Å) and 4 Ga (2 at 2.66 and 2 at 2.68 Å) [cuboctahedron]", "Fe2": "5 Ga at 2.53 to 2.77 Å and 7 Fe at 2.54 to 2.77 Å [cuboctahedron]", "Fe3": "7 Fe at 2.55 to 2.70 Å and 5 Ga (2 at 2.56, 2 at 2.58 and 1 at 2.72 Å) [cuboctahedron]", "Fe4": "4 Ga (2 at 2.53 and 2 at 2.54 Å) and 8 Fe at 2.54 to 2.77 Å [cuboctahedron]", "Ga1": "12 Fe at 2.54 to 2.68 Å [cuboctahedron]", "Ga2": "10 Fe at 2.53 to 2.77 Å and 2 Ga at 2.71 Å [cuboctahedron]"}, "lowest_mixture_of_other_formulas": [{"formula": "Fe3Ga", "space_group": "Pm-3m", "share_of_atoms": 0.9, "formation_energy_eV_per_atom": -0.126, "structure_is_from": "the Materials Project"}, {"formula": "FeGa3", "space_group": "P4_2/mnm", "share_of_atoms": 0.1, "formation_energy_eV_per_atom": -0.103, "structure_is_from": "the Materials Project"}], "energy_above_that_mixture_meV_per_atom": 18}, "structure": {"cell": {"a": 13.772, "b": 3.43, "c": 5.352, "beta": 102}, "sites": [["Fe", "2a", 0, 0, 0], ["Fe", "4i", 0.1973, 0, 0.6004], ["Fe", "4i", 0.3992, 0, 0.191], ["Fe", "4i", 0.4028, 0, 0.6968], ["Ga", "2c", 0, 0, 0.5], ["Ga", "4i", 0.1977, 0, 0.1176]], "relaxed_in": "r²SCAN", "before_relaxation": {"source": "a calculated one from the Open Quantum Materials Database", "space_group": "C2/m", "cell": {"a": 13.151, "b": 3.717, "c": 5.138, "beta": 104.41}, "sites": [["Fe", "2a", 0, 0, 0], ["Fe", "4i", 0.1982, 0, 0.6113], ["Fe", "4i", 0.4002, 0, 0.1818], ["Fe", "4i", 0.4003, 0, 0.6857], ["Ga", "2c", 0, 0, 0.5], ["Ga", "4i", 0.1976, 0, 0.1237]]}}, "run_times": {"relaxation_and_ground_state": ["The learned potential PET-OMat, first guess at the structure, which DFT may not use (10 atoms): 6 s on 4 vCPUs (AMD EPYC).", "r²SCAN single point, 2 runs (10 atoms): 13 s (80 k-points, spin-polarised) and 13 s (405 k-points, light settings) on 4 vCPUs.", "r²SCAN single point, 49 runs (spin-polarised): from 8 s (10 atoms, 405 k-points, light settings) to 47 s (20 atoms, 378 k-points) on 16 vCPUs (AMD EPYC), summing to 14 min.", "r²SCAN relaxation, 6 runs (spin-polarised): from 21 s (10 atoms, 336 k-points, 7 steps) to 81 s (20 atoms, 168 k-points, 13 steps) on 16 vCPUs (AMD EPYC), summing to 4.4 min.", "r²SCAN single point (10 atoms, 405 k-points, spin-polarised, light settings): 50 s on 16 vCPUs (AMD EPYC).", "r²SCAN single point with band energies, 2 runs (10 atoms, 768 k-points, spin-polarised): 25 s (bands at 251 k-points) and 28 s (bands at 250 k-points) on 16 vCPUs (AMD EPYC).", "Together these used 5.3 vCPU-hours."]}}